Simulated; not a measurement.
{"formula": "CaSn2P2", "space_group": "R-3m", "property": "Mössbauer parameters", "of": {"nucleus": "119Sn"}, "method": {"name": "r²SCAN+rVV10", "program": "dft", "known_error": "In our tests its isomer shifts missed 27 measured ones by 0.12 mm/s on average, and its splittings were typically a quarter off, and too large for tin(II)."}, "notes": ["The parameters are for atoms at rest. Velocities are for the γ ray of 23.87 keV. The splitting has the sign of eQVzz, for the excited level's tabulated quadrupole moment Q of −132 mb (Stone, IAEA, INDC(NDS)-0833, 2021).", "The isomer shift is against CaSnO₃ or SnO₂, from the density at the nucleus by a straight line that is fitted to the measured shifts of 27 sites. How well it ranks similar crystals hasn't been tested.", "Spin–orbit coupling is left out, which can move the gradients at and beside Sn. In our tests it moved some heavy elements' by next to nothing, and Bi's in Bi₂Se₃ by over half."], "structure": {"cell": {"a": 4.042, "c": 25.676}, "sites": [["Ca", "3a", 0, 0, 0], ["Sn", "6c", 0, 0, 0.212], ["P", "6c", 0, 0, 0.4027]], "relaxed_in": "r²SCAN+rVV10", "starting_structure": "a calculated one from the Alexandria database"}, "values": {"sites": {"Sn": {"isomer_shift_mm_per_s": 2.72, "quadrupole_splitting_mm_per_s": 0.63, "Vzz_1e21_V_per_m2": -7.6, "asymmetry": 0, "Vzz_axis": "along c"}}}, "ground_state": {"method": "r²SCAN+rVV10", "program": "dft", "energy_above_hull_meV_per_atom": 0, "magnetic_order": "none"}, "notes_on_the_results": {"notes": ["By Löwdin's projections, Sn's valence shell holds 1.60 s and 2.14 p electrons, of which the p orbital along the axis of Vzz holds 0.80 electrons, and the two across it 0.67 each on average. These counts move charge from anions to cations, so they compare only between sites with like neighbours, and to about 0.03 electron. In our tests an imbalance of under 0.2 electron followed the gradient poorly. In a few test crystals an s electron was worth about +3.6 mm/s of shift, and a p electron −0.4."]}, "run_times": {"this_property": ["r²SCAN+rVV10 single point with electric field gradients, 2 runs (5 atoms): 7 s (2,000 k-points) and 10 s (3,200 k-points) on 16 vCPUs (AMD EPYC).", "r²SCAN+rVV10 single point (5 atoms, 800 k-points): 15 s on 4 vCPUs (AMD EPYC).", "Together these used 5.5 vCPU-minutes."]}}